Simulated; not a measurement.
{"formula": "ZrTi2NiPd3As4", "space_group": "Pm", "property": "orbital make-up of the electronic states", "method": {"name": "r²SCAN, with Löwdin's projections of the states", "program": "our DFT code", "known_error": "In our tests on 61 crystals, our DFT code and VASP agreed within 0.05 eV on a centre and 1 point on a share nine times in ten, but another choice of orbitals often changes a share by 10 to 60% of itself, and typically moves a centre by 0.1 eV, or by 0.3 for an early metal's d and 0.7 for a metal's p."}, "notes": ["Our DFT code projects the states on free atoms' orbitals, made orthogonal by Löwdin's method, and our own script averages over energy, so counts and shares are approximate.", "A shell's centre is the mean energy of the middle 80% of its filled states, over all its element's atoms, and its marks are the means around their 10% and 90% points. Its count includes its share of the bonds, so a formally empty shell has one too.", "Energies are from the Fermi level, and states are counted down to −12 eV, or −17 for Zr 4d, Ti 3d, As 4s and As 4p. A shell may have gaps between its marks, so its centre is a mean and needn't be a level. Weight in a distant band can pull a mark far out, and the centre too.", "Densities of states are of both spins, and are converged to about 5%, except beside narrow peaks and in dips. Those at the Fermi level are averaged over about 0.1 eV, so beside a steep edge they take in its tail.", "The rest of the states lies in shells that aren't named, such as most elements' outer s, or in no orbital, as between the atoms. Most metals' empty p shells aren't projected on, so their neighbours' counts and shares take in part of that weight."], "values": {"filled_shells": {"Zr 4d": {"electrons_per_atom": 3.2, "centre_eV": -2.98, "lower_mark_eV": -7.8, "upper_mark_eV": -0.6}, "Ti 3d": {"electrons_per_atom": 2.9, "centre_eV": -2.18, "lower_mark_eV": -5.9, "upper_mark_eV": -0.5}, "Ni 3d": {"electrons_per_atom": 8.9, "centre_eV": -2.08, "lower_mark_eV": -3.8, "upper_mark_eV": -0.9}, "Pd 4d": {"electrons_per_atom": 9.2, "centre_eV": -3.72, "lower_mark_eV": -5.6, "upper_mark_eV": -1.7}, "As 4s": {"electrons_per_atom": 1.6, "centre_eV": -12.06, "lower_mark_eV": -12.9, "upper_mark_eV": -7.5}, "As 4p": {"electrons_per_atom": 3.8, "centre_eV": -4.17, "lower_mark_eV": -6.3, "upper_mark_eV": -1.2}}, "states_at_the_fermi_level_per_eV_per_atom": 0.14, "mean_states_per_eV_per_atom_in_ranges_from_the_fermi_level": {"−1.5 to 0 eV": 0.63, "−0.3 to 0 eV": 0.17, "0 to 0.3 eV": 0.42, "0 to 1.5 eV": 0.73}, "shares_at_the_fermi_level_percent": {"Ti 3d": 43, "As 4p": 17, "Pd 4d": 15, "Zr 4d": 12, "Ni 3d": 8, "As 4s": 1, "the rest": 4}, "states_at_the_fermi_level_per_eV_per_atom_of_its_element": {"Zr 4d": 0.18, "Ti 3d": 0.34, "Ni 3d": 0.13, "Pd 4d": 0.076, "As 4s": 0.003, "As 4p": 0.067}}, "structure": {"cell": {"a": 6.421, "b": 3.784, "c": 7.561, "beta": 92.36}, "sites": [["Zr", "1a", 0, 0, 0], ["Ti", "1a", 0.4991, 0, 0.1267], ["Ti", "1b", 0.9219, 0.5, 0.6276], ["Ni", "1b", 0.3101, 0.5, 0.8745], ["Pd", "1a", 0.1025, 0, 0.3823], ["Pd", "1a", 0.5985, 0, 0.7408], ["Pd", "1b", 0.8221, 0.5, 0.2552], ["As", "1a", 0.206, 0, 0.6983], ["As", "1a", 0.6837, 0, 0.4316], ["As", "1b", 0.2407, 0.5, 0.1872], ["As", "1b", 0.6936, 0.5, 0.9371]], "relaxed_in": "r²SCAN", "starting_structure": "a calculated one from the Open Quantum Materials Database"}, "ground_state": {"method": "r²SCAN", "program": "our DFT code", "energy_above_hull_meV_per_atom": 31, "magnetic_order": "none"}, "notes_on_the_results": {"notes": ["Within 1.5 eV of the Fermi level the density of states, per eV and atom and averaged over about 0.1 eV, is highest (1.05) at +1.30 eV. Within 1.5 eV of the Fermi level it is lowest (0.14) at −0.05 eV."]}, "run_times": {"this_property": ["Our DFT code, r²SCAN single point with density of states (11 atoms, 270 k-points, 1,530-point k-mesh for the density of states): 91 s on 16 vCPUs (AMD EPYC)."]}}